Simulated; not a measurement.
{"formula": "Y4Ir3Ag", "space_group": "R-3m", "property": "electric field gradients and quadrupole couplings", "method": {"name": "r²SCAN", "program": "dft", "known_error": "These runs use's own PAW data, which differ from the ground state's."}, "notes": ["The gradients are for atoms at rest. Vzz is the tensor's principal value of largest size. A coupling is the size of eQVzz/h, for the isotope's tabulated quadrupole moment Q (Stone, IAEA, INDC(NDS)-0833, 2021). A site's number counts its element's sites in the structure's order.", "Spin–orbit coupling is left out, which can move the gradients at and beside Ir. In our tests it moved some heavy elements' by next to nothing, and Bi's in Bi₂Se₃ by over half."], "caution": "Some of these results are doubtful; see the notes after them.", "values": {"sites": {"Y1": {"Vzz_1e21_V_per_m2": -1.62, "asymmetry": 0.0}, "Y2": {"Vzz_1e21_V_per_m2": 1.8, "asymmetry": 0.0}, "Ir1": {"Vzz_1e21_V_per_m2": 1.74, "asymmetry": 0.0, "Vzz_axis": "along c (towards a neighbouring Y)", "isotope": "191Ir", "quadrupole_coupling_size_MHz": 34.3, "highest_NQR_line_MHz": 17.2}, "Ir2": {"Vzz_1e21_V_per_m2": -2.49, "asymmetry": 0.0, "Vzz_axis": "along c (towards a neighbouring Y)", "isotope": "191Ir", "quadrupole_coupling_size_MHz": 49.1, "highest_NQR_line_MHz": 24.5}, "Ag": {"Vzz_1e21_V_per_m2": -0.58, "asymmetry": 0.0}}}, "structure": {"cell": {"a": 4.883, "c": 24.024}, "sites": [["Y", "6c", 0, 0, 0.1217], ["Y", "6c", 0, 0, 0.3724], ["Ir", "3a", 0, 0, 0], ["Ir", "6c", 0, 0, 0.249], ["Ag", "3b", 0, 0, 0.5]], "relaxed_in": "r²SCAN", "starting_structure": "a guess, made by putting other elements into another crystal's structure, and relaxing or resizing it with learned potentials"}, "ground_state": {"method": "r²SCAN", "program": "dft", "energy_above_hull_meV_per_atom": 0, "magnetic_order": "none"}, "notes_on_the_results": {"notes": ["By Löwdin's projections in the DFT code, Ir1's d orbitals hold 8.16 electrons, and dxy + dx²−y² − (dxz + dyz)/2 − dz² is +0.02, with z along the axis of Vzz; Ir2's d orbitals hold 8.17 electrons, and dxy + dx²−y² − (dxz + dyz)/2 − dz² is −0.01, with z along the axis of Vzz. These counts move charge from anions to cations, so they compare only between sites with like neighbours, and to about 0.03 electron. A positive imbalance makes Vzz more positive, but uneven p orbitals, which aren't counted, often outweigh it.", "The gradient at Ir1 and Ir2 is less sure than the known error says.", "At Y1, Y2 and Ag, a coarser mesh of k-points may change the gradient by up to a quarter, or by 0.04 × 10²¹ V/m² where it is small."]}, "run_times": {"this_property": ["r²SCAN single point with electric field gradients (8 atoms, 2,916 k-points): 2.0 min on 4 vCPUs (Intel Xeon).", "r²SCAN single point with electric field gradients on a coarser k-mesh as a check (8 atoms, 1,323 k-points): 27 s on 4 vCPUs (Intel Xeon).", "r²SCAN single point (8 atoms, 500 k-points): 14 s on 4 vCPUs (AMD EPYC).", "Together these used 11 vCPU-minutes."]}}